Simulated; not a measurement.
{"formula": "C16H15ClN2O", "space_group": "P-1", "property": "refractive index and optical absorption", "method": {"name": "r²SCAN+rVV10 by independent particles, moved to HSE06's gap, without excitons, local fields, phonons or spin–orbit coupling", "program": "dft", "known_error": "In our tests on three crystals of molecules or rare-gas atoms the refractive index was 6 to 9% too high, partly because their relaxed cells are denser than the measured ones."}, "notes": ["Local fields, which are strong in a molecule or a molecular ion, would lower the index most along its bonds, and can halve the birefringence, though they hardly changed a carbonate's.", "The onsets rest on HSE06's gap, which is too narrow in such crystals, and leave out excitons, which lower a real edge and so take back much of that error, or reverse it. In our two tests, that gap lay 0.3 and 0.4 eV above the measured edge of absorption.", "Coordinates of k are in the reciprocal axes of the conventional cell."], "caution": "The crystal's structure or ground state is in some doubt; see the notes after the results.", "structure": {"cell": {"a": 7.471, "b": 10.434, "c": 9.847, "alpha": 101.61, "beta": 112.83, "gamma": 95.52}, "sites": [["C", "2i", -0.0007, 0.2649, 0.0019], ["C", "2i", 0.0533, 0.8607, 0.1115], ["C", "2i", 0.0762, 0.5777, 0.8176], ["C", "2i", 0.1062, 0.2881, 0.5455], ["C", "2i", 0.1267, 0.6956, 0.9288], ["C", "2i", 0.1417, 0.1209, 0.3416], ["C", "2i", 0.103, 0.5081, 0.2266], ["C", "2i", 0.179, 0.3541, 0.0496], ["C", "2i", 0.2214, 0.9515, 0.1576], ["C", "2i", 0.2528, 0.2253, 0.4942], ["C", "2i", 0.2299, 0.4741, 0.1591], ["C", "2i", 0.2727, 0.0777, 0.2661], ["C", "2i", 0.3837, 0.1624, 0.6155], ["C", "2i", 0.4415, 0.1667, 0.2989], ["C", "2i", 0.4274, 0.8704, 0.7669], ["C", "2i", 0.4836, 0.3059, 0.3916], ["H", "2i", 0.0081, 0.211, 0.5579], ["H", "2i", 0.0155, 0.3374, 0.463], ["H", "2i", 0.0247, 0.1604, 0.2636], ["H", "2i", 0.0535, 0.1176, 0.8417], ["H", "2i", 0.0657, 0.0356, 0.3597], ["H", "2i", 0.1768, 0.5546, 0.7653], ["H", "2i", 0.185, 0.3604, 0.6562], ["H", "2i", 0.1452, 0.6008, 0.3143], ["H", "2i", 0.2657, 0.7609, 0.9607], ["H", "2i", 0.294, 0.088, 0.6387], ["H", "2i", 0.3243, 0.932, 0.1064], ["H", "2i", 0.3699, 0.5388, 0.1917], ["H", "2i", 0.3894, 0.4285, 0.5273], ["H", "2i", 0.4703, 0.2384, 0.7223], ["H", "2i", 0.4869, 0.1142, 0.579], ["O", "2i", 0.3945, 0.6069, 0.6127], ["N", "2i", 0.3247, 0.9114, 0.821], ["N", "2i", 0.3771, 0.3308, 0.4731], ["Cl", "2i", 0.3468, 0.3165, 0.9724]], "relaxed_in": "r²SCAN+rVV10", "starting_structure": "a measured one from the Crystallography Open Database"}, "values": {"refractive_index_at_long_wavelengths": 1.9, "electronic_permittivity": 3.62, "refractive_index_at_589_nm": 2.12, "refractive_index_at_589_nm_by_polarisation": {"at 46° from c": 1.55, "at 31° from a": 1.96, "at 44° from b": 2.69}, "birefringence_at_long_wavelengths": 0.694, "birefringence_at_589_nm": 1.144, "abbe_number": null, "onset_of_direct_absorption_at_1_per_μm_eV": 2.51, "onset_above_band_gap_eV": 0.06, "onset_of_direct_absorption_at_10_per_μm_eV": 2.82, "direct_absorption_at_589_nm_per_μm": 0, "efficiency_of_an_ideal_solar_cell_0.5_μm_thick_by_direct_absorption_percent": 11.6}, "ground_state": {"method": "r²SCAN+rVV10", "program": "dft", "energy_above_hull_meV_per_atom": 227, "magnetic_order": "none"}, "notes_on_the_results": {"notes": ["Every transition is moved up by 0.59 eV, which makes the least direct gap 2.46 eV, as in HSE06. That is also its band gap, to within 0.02 eV.", "The transition across r²SCAN+rVV10's least direct gap, at a point near k = (0.27, −0.5, 0.25), is forbidden or nearly so: its Kane energy 2|p|²/m is under 0.01 eV. The first transition at that point whose mean Kane energy is 1 eV or more lies 0.47 eV higher.", "Some polarisation reaches 1 per μm at 2.48 eV, and each has done so by 4.23 eV. But they don't all reach it at once until 5.22 eV.", "Up to 9 eV, the mean ε₂, smoothed by 0.1 eV, has 6 peaks, of which the lowest in energy and the most prominent are 9.0 at 3.0 eV, 0.86 at 4.1 eV, 2.7 at 5.7 eV and 1.9 at 6.6 eV.", "The mean index rises by 0.4060 from 656 to 486 nm, for an Abbe number of 2.8, which doesn't count, since the crystal absorbs at or near those wavelengths.", "Sunlight (AM1.5G) offers 6.9 mA/cm² above the band gap of 2.45 eV, of which a film 500 nm thick on a mirror, with no reflection at its front, absorbs 5.9. With only the radiative loss of a perfect absorber with that gap, a film's efficiency would be 11.6%.", "The remaining notes are on the crystal's structure and ground state.", "Its volume ends 7% smaller and its cell's c ends 6% shorter than in the measured structure from which it began. The calculation leaves out thermal and zero-point expansion.", "In our tests on crystals of molecules, so narrow a gap in r²SCAN+rVV10 was typically 25 to 40% narrower than HSE06's, which may itself be too narrow."]}, "run_times": {"this_property": ["HSE06 single point with band energies (70 atoms, 18 k-points, bands at 8 k-points): 71 s on 32 vCPUs (Intel Xeon).", "r²SCAN+rVV10 single point with independent-particle optics (70 atoms, 36 k-points, 268 bands, k·p interpolation between the k-points): 56 s on 16 vCPUs (AMD EPYC).", "r²SCAN+rVV10 single point with independent-particle optics (70 atoms, 36 k-points, 1 k-point for the optics, 90 empty bands): 55 s on 16 vCPUs (Intel Xeon).", "Together these used 67 vCPU-minutes."]}}